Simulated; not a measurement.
{"formula": "NaLiB2N2H10", "space_group": "P-1", "property": "point defect", "of": {"defect": "O on N's site", "site": ["N", "2i", 0.4883, 0.2214, 0.1163]}, "method": {"name": "r²SCAN supercell at one k-point, searched from several starting structures in PBEsol, corrected for its size, and set against HSE06's band edges", "program": "VASP 6.6.1, with our DFT code for the band edges and the permittivity, and pydefect 0.10.1 for the correction"}, "notes": ["The remaining notes are on the crystal's structure and ground state.", "The gap in r²SCAN is typically 20 to 30% too narrow, by our tests."], "caution": "Some of these results are doubtful; see the notes after them.", "values": {"host_band_gap_eV": 5.56, "stable_charges": [1, -1], "transition_levels": [{"charges": "+1/-1", "above_valence_band_eV": 2.85, "below_conduction_band_eV": 2.71}], "formation_energy_with_fermi_level_at_valence_band_top_eV": {"+1": -0.26, "0": 3.48, "-1": 5.45}, "formation_energy_with_fermi_level_in_mid_gap_eV": 2.52, "growth_for_these_energies": {"chemical_potentials_from_elements_at_0_K_eV": {"O": -4.24, "N": -1.28}, "in_equilibrium_with": ["the phases into which the crystal would decompose, in its place", "solid BN from the Materials Project", "solid NH₃ from the Materials Project", "solid LiNH₂ from the Materials Project", "solid Li(NH₃)BH₄ from the Materials Project", "solid Li₃BO₃ from the Materials Project"]}}, "structure": {"cell": {"a": 5.056, "b": 7.147, "c": 8.777, "alpha": 102.55, "beta": 101.36, "gamma": 109.6}, "sites": [["Na", "2i", 0.1476, 0.268, 0.4813], ["Li", "2i", 0.4907, 0.061, 0.8697], ["B", "2i", -0.0366, 0.8717, 0.2478], ["B", "2i", 0.3551, 0.6894, 0.6967], ["N", "2i", 0.1078, 0.7573, 0.1429], ["N", "2i", 0.4883, 0.2214, 0.1163], ["H", "2i", 0.0452, 0.9756, 0.7941], ["H", "2i", -0.0232, 0.6825, 0.0262], ["H", "2i", 0.0974, 0.5725, 0.6704], ["H", "2i", 0.1159, 0.9365, 0.3904], ["H", "2i", 0.1325, 0.6419, 0.1868], ["H", "2i", 0.2677, 0.1704, 0.0979], ["H", "2i", 0.2911, 0.2366, 0.7577], ["H", "2i", 0.3625, 0.8316, 0.6373], ["H", "2i", 0.4738, 0.5898, 0.6231], ["H", "2i", 0.5394, 0.341, 0.0678]], "relaxed_in": "r²SCAN", "starting_structure": "a calculated one from the Open Quantum Materials Database"}, "ground_state": {"method": "r²SCAN", "program": "our DFT code", "energy_above_hull_meV_per_atom": 34, "magnetic_order": "none"}, "notes_on_the_results": {"notes": ["Charges from +1 to −1 were calculated, in a supercell of 128 atoms whose images lie 10.0 Å apart. There, at one mean-value k-point, away from Γ, VASP relaxed ten defect structures with PBEsol, and then, with r²SCAN, the best at each charge that the defect held. A relaxation stops, often at its first step in the second functional, once it is predicted to gain under 4 meV more in the first or 8 meV in the second, and that gain is counted. One that runs out of steps may have up to 50 meV left. The size correction (after Kumagai and Oba) uses a static permittivity of 3.9 to 5.5 by axis. Of two sites it is on the one that is lowest at a charge of +1, by 0.27 eV in PBEsol. Its other charges were started only there, and on another site its levels may differ.", "Aligned by the mean electrostatic potential, HSE06's valence-band top lies 0.64 eV below r²SCAN's, and its conduction-band bottom 0.32 eV above r²SCAN's, whose gap is 4.59 eV with the supercell's settings. Unless it is said below, a deep level stays put while those edges move, so its depth changes by that edge's shift.", "The level (+1/−1) takes more than one electron at once (negative U), and there the charge 0 lies 0.89 eV higher.", "At a charge of +1, it has 2 H at 1.01 Å, where N had 2 H at 1.02 Å, and lies 0.6 Å off the site, and 2 H atoms have moved 1.0 to 1.3 Å towards the defect's site. At a charge of −1, it has 1 B at 1.39 Å, where N had 2 H at 1.02 Å and 1 B at 1.56 Å (of which 2 H are now 1.82 to 2.59 Å away), and lies 0.4 Å off the site, and 2 H atoms have moved 1.5 to 1.9 Å off their sites.", "By these energies the crystal can't form from H₂ and N₂ at 1000 K and 1 bar (−0.71 eV for H and −1.03 eV for N), so, of the growths that its competing phases allow, the one that needs the least of those gases is taken, whether or not it is the best. These energies put the crystal 34 meV per atom above its competing phases of other formulas, so it is taken as level with them, which narrows the chemical potentials' range or fixes them.", "With the Fermi level less than 0.26 eV above the valence-band top, or less than 0.12 eV below the conduction-band bottom, its energy is below zero, so it would form until it had pushed the Fermi level back.", "Only the nearest neighbours are listed, so longer bonds may be left out. HSE06 often makes so wide a gap too narrow, by a few tenths of an eV or, in the widest, by over 2 eV, so levels may lie further from one edge or both than is given, and one just inside the true gap may be missed. The edges' error also passes into the formation energies of charged states, and of those with a shallow or localised carrier.", "The remaining notes are on the crystal's structure and ground state.", "Learned potentials relaxed some other structures of this formula and put them higher, and DFT didn't calculate them, so one may still be lower."], "on_the_method": {"known_error": "Twenty donors' levels were 0.15 eV from measured ones on average, but the seven deeper than 0.1 eV were 0.4 off and the worst 1.4; formation energies were 0.5 eV off for Schottky and Frenkel pairs, nearly all in halides, and a like calculation of neutral oxygen vacancies was 0.8 eV off."}}, "run_times": {"this_property": ["Our DFT code, r²SCAN single point (32 atoms, 48 k-points): 3 s on 16 vCPUs (AMD EPYC).", "Our DFT code, HSE06 single point with band energies (32 atoms, 24 k-points, bands at 1 k-point): 50 s on 16 vCPUs (Intel Xeon).", "Our DFT code, r²SCAN single point with band energies (32 atoms, 72 k-points, bands at 4 k-points): 7 s on 16 vCPUs (Intel Xeon).", "Our DFT code, r²SCAN DFPT Γ-point phonons, permittivity and Born charges with their ground state (32 atoms, 48 k-points, further k-points of its own for the field's response): 49 s on 16 vCPUs (AMD EPYC).", "pydefect, finite-size charge corrections, 10 runs: 2 to 4 s each on 4 vCPUs, summing to 26 s.", "Its runs, timed or not, include those on the perfect crystal, and any on an element, but not those behind its hull of competing phases."]}}